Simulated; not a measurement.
{"formula": "Y2Au4ZnSi3", "space_group": "P-4m2", "property": "orbital make-up of the electronic states", "method": {"name": "r²SCAN, with Löwdin's projections of the states", "program": "our DFT code", "known_error": "In our tests on 61 crystals, our DFT code and VASP agreed within 0.05 eV on a centre and 1 point on a share nine times in ten, but another choice of orbitals often changes a share by 10 to 60% of itself, and typically moves a centre by 0.1 eV, or by 0.3 for an early metal's d and 0.7 for a metal's p."}, "notes": ["Our DFT code projects the states on free atoms' orbitals, made orthogonal by Löwdin's method, and our own script averages over energy, so counts and shares are approximate.", "A shell's centre is the mean energy of the middle 80% of its filled states, over all its element's atoms, and its marks are the means around their 10% and 90% points. Its count includes its share of the bonds, so a formally empty shell has one too.", "In our tests against measurement (in arXiv:1505.05245 and arXiv:2007.11150), r²SCAN put the d states of Zn and Cd 1.6 to 3.2 eV too high.", "Energies are from the Fermi level, and states are counted down to −12 eV, or −17 for Y 4d, Zn 3d and Si 3p. A shell may have gaps between its marks, so its centre is a mean and needn't be a level. Weight in a distant band can pull a mark far out, and the centre too.", "Densities of states are of both spins, and are converged to about 5%, except beside narrow peaks and in dips. Those at the Fermi level are averaged over about 0.1 eV, so beside a steep edge they take in its tail.", "The rest of the states lies in shells that aren't named, such as most elements' outer s, or in no orbital, as between the atoms. Most metals' empty p shells aren't projected on, so their neighbours' counts and shares take in part of that weight.", "The d shell of Y is wide enough to take in part of the neighbours' states, so its weight in the filled states and at the Fermi level can be too high.", "These states are calculated without spin–orbit coupling, which would split Au 5d."], "values": {"filled_shells": {"Y 4d": {"electrons_per_atom": 2.2, "centre_eV": -2.73, "lower_mark_eV": -7.9, "upper_mark_eV": -0.4}, "Au 5d": {"electrons_per_atom": 9.6, "centre_eV": -5.82, "lower_mark_eV": -7.4, "upper_mark_eV": -3.9}, "Zn 3d": {"electrons_per_atom": 10.0, "centre_eV": -7.67, "lower_mark_eV": -7.9, "upper_mark_eV": -6.2}, "Si 3p": {"electrons_per_atom": 3.3, "centre_eV": -3.89, "lower_mark_eV": -7.4, "upper_mark_eV": -0.8}}, "states_at_the_fermi_level_per_eV_per_atom": 0.28, "mean_states_per_eV_per_atom_in_ranges_from_the_fermi_level": {"−1.5 to 0 eV": 0.41, "−0.3 to 0 eV": 0.31, "0 to 0.3 eV": 0.27, "0 to 1.5 eV": 0.26}, "shares_at_the_fermi_level_percent": {"Y 4d": 38, "Si 3p": 28, "Au 5d": 11, "the rest": 22}, "states_at_the_fermi_level_per_eV_per_atom_of_its_element": {"Y 4d": 0.53, "Au 5d": 0.076, "Zn 3d": 0.008, "Si 3p": 0.26}}, "structure": {"cell": {"a": 4.192, "c": 10.57}, "sites": [["Y", "2g", 0, 0.5, 0.2426], ["Au", "1a", 0, 0, 0], ["Au", "1b", 0.5, 0.5, 0], ["Au", "2g", 0, 0.5, 0.6373], ["Zn", "1c", 0.5, 0.5, 0.5], ["Si", "1d", 0, 0, 0.5], ["Si", "2g", 0, 0.5, 0.8626]], "relaxed_in": "r²SCAN", "starting_structure": "a calculated one from the Alexandria database"}, "ground_state": {"method": "r²SCAN", "program": "our DFT code", "energy_above_hull_meV_per_atom": 14, "magnetic_order": "none"}, "notes_on_the_results": {"notes": ["Within 1.5 eV of the Fermi level the density of states, per eV and atom and averaged over about 0.1 eV, is highest (0.51) at −1.15 eV. Within 1.5 eV of the Fermi level it is lowest (0.21) at +1.10 eV."]}, "run_times": {"this_property": ["Our DFT code, r²SCAN single point with density of states (10 atoms, 324 k-points, 1,792-point k-mesh for the density of states): 28 s on 16 vCPUs (AMD EPYC)."]}}